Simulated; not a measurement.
{"formula": "Ti2Co3Ir3", "space_group": "Pmmm", "property": "altermagnetism and spin splitting", "method": {"name": "r²SCAN", "program": "dft", "known_error": "Its classing of a given order agreed with a second analysis for all 137 antiferromagnets in our tests, so it is as sure as the calculated order and structure."}, "notes": ["The values leave out spin–orbit coupling.", "The remaining notes are on the crystal's structure and ground state.", "r²SCAN puts the magnetic metals Cr, Fe and Co too low in energy beside many of their compounds, so one that has been made can seem unstable, most of all where that element is among its competing phases.", "r²SCAN can give a metal moments that are too large, or that the real one lacks, and can choose the wrong order."], "structure": {"cell": {"a": 3.728, "b": 3.839, "c": 7.375}, "sites": [["Ti", "2q", 0, 0, 0.2502], ["Co", "1b", 0.5, 0, 0], ["Co", "2t", 0.5, 0.5, 0.2471], ["Ir", "1d", 0.5, 0, 0.5], ["Ir", "1e", 0, 0.5, 0], ["Ir", "1g", 0, 0.5, 0.5]], "relaxed_in": "r²SCAN", "starting_structure": "a calculated one from the Alexandria database"}, "values": {"is_altermagnet": false, "largest_spin_moment_within_a_sphere_μB": 1.6}, "ground_state": {"method": "r²SCAN", "program": "dft", "energy_above_hull_meV_per_atom": 82, "magnetic_order": "antiferromagnetic"}, "notes_on_the_results": {"notes": ["In the calculated order, spins are opposed in all of the Co1–Co2 pairs at 2.65 Å and in none of the Co2–Co2 pairs at 3.65 Å. An element's sites are numbered as they come in the structure. The real crystal's pattern can be another.", "It isn't an altermagnet, since a translation takes one spin's atoms to the other's, which makes the two spins' bands the same at every k-point. None of the orders that were searched is one."]}}